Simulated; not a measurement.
{"formula": "Ti2VMo", "space_group": "F-43m", "property": "Bader charges", "method": {"name": "r²SCAN, with Bader's analysis of the density", "program": "our DFT code", "known_error": "In our tests on over 100 crystals, our DFT code's and VASP's mean charges of an element differed by 0.01 e in the median, and by about 0.3 e at most, in perchlorates, where our DFT code's match a calculation with all the electrons."}, "notes": ["Sites are numbered by element in the order of the structure's list, and are given only where an element's atoms differ by 0.05 e or more.", "A Bader charge is not an oxidation state: in a salt it's usually smaller, and in an alloy it also counts how the atoms share the space.", "Our own script averages the atoms' charges, and gives any maximum of the density on a bond between two like atoms of a non-metal or metalloid to those atoms.", "Electrons between the atoms, as in an electride, count as an atom's unless the density has a maximum there.", "The remaining notes are on the crystal's structure and ground state.", "r²SCAN can give a metal moments that are too large, or that the real one lacks, and can choose the wrong order."], "structure": {"cell": {"a": 6.318}, "sites": [["Ti", "4a", 0, 0, 0], ["Ti", "4c", 0.25, 0.25, 0.25], ["V", "4b", 0.5, 0.5, 0.5], ["Mo", "4d", 0.75, 0.75, 0.75]], "relaxed_in": "r²SCAN", "starting_structure": "a calculated one from the Open Quantum Materials Database"}, "values": {"mean_charges_e": {"Ti": 0.84, "V": 0.14, "Mo": -1.83}, "charges_of_unlike_sites_e": {"Ti1": 0.87, "Ti2": 0.81}, "mean_basin_volumes_Å3": {"Ti": 12.0, "V": 14.3, "Mo": 24.8}}, "ground_state": {"method": "r²SCAN", "program": "our DFT code", "energy_above_hull_meV_per_atom": 62, "magnetic_order": "ferrimagnetic"}, "run_times": {"this_property": ["Our DFT code, r²SCAN single point with Bader charges (4 atoms, 15×15×15 k-mesh, spin-polarised): 62 s on 4 vCPUs (AMD EPYC)."]}}